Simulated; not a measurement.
{"formula": "Ba3CoSb2O9", "space_group": "P6_3/mmc", "property": "a calculation that gave no result", "of": {"calculation": "a slab", "settings": {"faces": 3, "most_electrons": 3000, "hybrid_electrons": 1650, "states": true, "thickness": 12, "hybrid": true}, "face": "(1 0 -1 1)", "cut": "1 of 2"}, "method": {"name": "a slab, for the crystal as relaxed in r²SCAN+U (U = 2.3 eV on Co)", "program": "dft"}, "notes": ["The remaining notes are on the crystal's structure and ground state.", "In our tests on oxides, the gap in r²SCAN with a U missed measured ones by 0.5 eV on average, and was about as often too wide as too narrow.", "r²SCAN+U can choose the wrong magnetic order, or give one to a crystal that really has none."], "structure": {"cell": {"a": 5.868, "c": 14.514}, "sites": [["Ba", "2b", 0, 0, 0.25], ["Ba", "4f", "1/3", "2/3", 0.0877], ["Co", "2a", 0, 0, 0], ["Sb", "4f", "1/3", "2/3", 0.6518], ["O", "6h", 0.5186, 0.0372, 0.25], ["O", "12k", 0.1696, 0.3392, 0.5844]], "relaxed_in": "r²SCAN+U (U = 2.3 eV on Co)", "starting_structure": "a measured one from the Crystallography Open Database"}, "ground_state": {"method": "r²SCAN+U", "program": "dft", "energy_above_hull_meV_per_atom": 0, "magnetic_order": "antiferromagnetic"}, "notes_on_the_results": {"notes": ["The slab of (1 0 -1 1) gave no values. A run needed more time or memory than it was given."]}, "run_times": {"this_calculation": ["The learned potential PET-OMat, first guess at the structure, which DFT may not use (60 atoms): 10 s on 4 vCPUs (AMD EPYC).", "The learned potential PET-OMat, screening and relaxations of candidate slabs, 5 runs: from 11 s (at most 96 atoms) to 15 min (at most 200 atoms, 8 faces) on 16 vCPUs (AMD EPYC), summing to 30 min.", "r²SCAN+U relaxation in a fixed cell, 6 runs (spin-polarised): from 1.9 min (60 atoms, 16 k-points, 6 steps) to 17 min (120 atoms, 6 k-points, cell with vacuum, 10 steps) on 16 vCPUs (AMD EPYC), summing to 51 min.", "r²SCAN+U single point, 8 runs (spin-polarised): from 21 s (60 atoms, 24 k-points) to 9.5 min (180 atoms, 8 k-points, cell with vacuum) on 16 vCPUs (AMD EPYC), summing to 22 min.", "r²SCAN+U single point with band energies, 3 runs (8 k-points, spin-polarised): from 18 s (60 atoms, bands at 1 k-point) to 30 min (180 atoms, bands at 22 k-points, cell with vacuum) on 16 vCPUs (AMD EPYC), summing to 41 min.", "HSE06 single point with band energies (60 atoms, 6 k-points, bands at 1 k-point, spin-polarised): 78 s on 32 vCPUs (AMD EPYC).", "HSE06 single point (120 atoms, 3 k-points, spin-polarised, cell with vacuum): 9.1 h on 32 vCPUs (Intel Xeon).", "HSE06 single point, unfinished (60 atoms, 6 k-points, spin-polarised, cell with vacuum): 20 h on 16 vCPUs (AMD EPYC).", "r²SCAN+U single point, out of memory, 2 runs (300 atoms, 4 k-points, spin-polarised, cell with vacuum): 58 to 78 s each on 32 vCPUs.", "Together these used 650 vCPU-hours."]}}